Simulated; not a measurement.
{"formula": "Tc", "space_group": "P6_3/mmc", "property": "sound speeds, the Debye temperature, and rough estimates of the thermal conductivity", "method": {"name": "Christoffel's equation for sound, starting from the crystal as relaxed in vdW-DF2", "program": "VASP 6.6.1", "run_in": "vdW-DF2", "by_quantity": ["Debye temperature, longitudinal speed of sound, transverse speed of sound: vdW-DF2, from the elastic constants"], "in_general": "The elastic constants, from strained cells in the ground state's own method, give the speeds and the Debye temperature. Cahill's model gives the conductivity of a glass, and Slack's formula a rough one for the crystal, with no scattering calculated and the anharmonicity guessed from Poisson's ratio. In our test on 51 measured crystals, with r²SCAN's elastic constants, Slack's was typically off by a factor of 2.6, either way. The ground state's own program gives the stresses. Our own scripts fit the elastic constants to them, and apply the published formulas."}, "structure": {"cell": {"a": 2.817, "c": 4.499}, "sites": [["Tc", "2c", "1/3", "2/3", 0.25]], "relaxed_in": "vdW-DF2", "starting_structure": "a measured one from the Crystallography Open Database"}, "values": {"longitudinal_sound_speed_of_a_polycrystal_in_km/s": 6.18, "shear_sound_speed_of_a_polycrystal_in_km/s": 3.31, "Debye_mean_of_the_sound_speeds_in_km/s": 3.69, "highest_sound_speed_in_any_direction_in_km/s": 6.59, "lowest_sound_speed_in_any_direction_in_km/s": 3.12, "acoustic_impedance_of_a_polycrystal_in_MRayl": 65.0, "Debye_temperature_from_the_elastic_constants_in_K": 441, "least_lattice_thermal_conductivity_at_300_K_by_Cahill's_model_in_W/(m_K)": 0.99, "lattice_thermal_conductivity_at_300_K_by_Slack's_formula_in_W/(m_K)": null}, "notes_on_the_results": {"notes": ["Sound, from the elastic constants by VASP's vdW-DF2: in a polycrystal 6.18 km/s lengthwise and 3.31 in shear, from a bulk modulus of 248 GPa, a shear modulus of 115 GPa and a density of 10.51 g/cm³. Its acoustic impedance is 65.0 MRayl.", "The three waves' speeds in km/s are 6.23, 3.29 and 3.12 along a; 6.59, 3.12 and 3.12 along c. Over all directions they range from 3.12 to 6.59.", "Debye temperature: 441 K, from a mean speed of 3.69 km/s, which is over the single crystal's directions and weights the slowest waves most.", "Cahill's model gives 0.99 W/(m K) at 300 K for the conductivity that its lattice would have as a glass, which is roughly the least that it could have.", "In vdW-DF2 it is a metal, whose electrons carry and scatter heat, so Slack's estimate is left out."]}, "run_times": {"this_calculation": ["The learned potential PET-OMat, finite-difference Hessian to precondition DFT's relaxation, 4 runs (2 atoms): 1 to 10 s each on 4 vCPUs (AMD EPYC), summing to 22 s.", "VASP, vdW-DF2 relaxation in a fixed cell for the elastic constants, 4 runs (2 atoms, 15,138 k-points): from 71 s (1 step) to 2.6 h (8 steps) on 16 vCPUs, summing to 3.3 h.", "Together these used 53 vCPU-hours."]}}